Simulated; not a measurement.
{"formula": "Sr2CaMoO6", "space_group": "P2_1/c", "property": "point defect", "of": {"defect": "Li on Sr's site"}, "method": {"name": "r²SCAN supercell at one k-point, searched from several starting structures in PBEsol, corrected for its size, and set against HSE06's band edges", "program": "VASP 6.6.1, with our DFT code for the band edges and the permittivity, and pydefect 0.10.1 for the correction", "known_error": "Twenty-four acceptors' levels were 0.26 eV from measured ones on average, and mostly too deep, and localised holes were up to 0.8 eV too deep; formation energies were 0.5 eV off for Schottky and Frenkel pairs, nearly all in halides, and a like calculation of neutral oxygen vacancies was 0.8 eV off."}, "notes": ["Charges from +1 to −1 were calculated, in a supercell of 80 atoms whose images lie 11.5 Å apart. There, at one mean-value k-point, away from Γ, VASP relaxed nine defect structures with PBEsol, and then, with r²SCAN, the best at each charge that the defect held. A relaxation stops, often at its first step in the second functional, once it is predicted to gain under 4 meV more in the first or 8 meV in the second, and that gain is counted. One that runs out of steps may have up to 50 meV left. The size correction (after Kumagai and Oba) uses a static permittivity of 21 to 25 by axis.", "The remaining notes are on the crystal's structure and ground state.", "The gap in r²SCAN is typically 20 to 30% too narrow, by our tests."], "caution": "Some of these results are doubtful; see the notes after them.", "values": {"host_band_gap_eV": 3.78, "stable_charges": [1, 0, -1], "transition_levels": [{"charges": "+1/0", "above_valence_band_eV": null, "below_conduction_band_eV": null}, {"charges": "0/-1", "above_valence_band_eV": 1.29, "below_conduction_band_eV": 2.49, "kind": "hole localised at the defect"}], "formation_energy_with_fermi_level_at_valence_band_top_eV": {"+1": 1.25, "0": 2.09, "-1": 3.38}, "formation_energy_with_fermi_level_in_mid_gap_eV": 1.49, "growth_for_these_energies": {"favours_the_defect": "most", "chemical_potentials_from_elements_at_0_K_eV": {"Li": -2.57, "Sr": -5.16}, "in_equilibrium_with": ["O₂ gas at 1000 K and 1 bar", "solid CaO from the Materials Project", "solid SrMoO₄ from the Materials Project", "solid Li₄MoO₅"]}, "unpaired_electrons": {"+1": 0, "0": 1, "-1": 0}, "capture_of_a_carrier": {"charge_before": 0, "captures": "electron", "zero_phonon_line_eV": 2.49, "relaxation_energy_eV": 1.42, "mean_phonon_energy_meV": 53, "huang_rhys_factor": 26.6, "classical_barrier_to_nonradiative_capture_eV": 0.2, "emission_peak_if_radiative_eV": 1.08, "emission_width_at_300_K_eV": 0.74}}, "structure": {"cell": {"a": 5.749, "b": 5.871, "c": 9.979, "beta": 124.98}, "sites": [["Sr", "4e", 0.2583, 0.044, 0.7486], ["Ca", "2a", 0, 0, 0], ["Mo", "2d", 0.5, 0, 0.5], ["O", "4e", 0.191, 0.0268, 0.2733], ["O", "4e", 0.2714, 0.687, 0.04], ["O", "4e", 0.3644, 0.2322, 0.0475]], "relaxed_in": "r²SCAN", "starting_structure": "a measured one from the Crystallography Open Database"}, "ground_state": {"method": "r²SCAN", "program": "our DFT code", "energy_above_hull_meV_per_atom": 0, "magnetic_order": "none"}, "notes_on_the_results": {"notes": ["Aligned by the mean electrostatic potential, HSE06's valence-band top lies 0.74 eV below r²SCAN's, and its conduction-band bottom 0.27 eV above r²SCAN's, whose gap is 2.78 eV with the supercell's settings. Unless it is said below, a deep level stays put while those edges move, so its depth changes by that edge's shift.", "The level (+1/0) isn't settled, since if the localised hole comes out too deep, it comes out too near the valence band. The crossing (+1/−1) doesn't depend on that, and lies 1.07 eV above the valence-band top. At the level (0/−1) the hole is localised on a pair of O that were 2.63 Å apart. Its energy is taken from the orbital that it empties, in the distorted cell with that orbital filled, since r²SCAN would spread it out, and moves with the valence-band top from r²SCAN to HSE06.", "At a charge of −1, it has 4 O at 2.05 to 2.22 Å, where Sr had 8 O at 2.50 to 2.90 Å (of which 5 O are now 3.43 to 3.80 Å away), and lies 1.1 Å off the site. At a charge of +1, it has 4 O at 1.96 to 2.94 Å, where Sr had 8 O at 2.50 to 2.90 Å (of which 4 O are now 3.30 to 3.69 Å away), and lies 0.9 Å off the site, and one O atom has moved 1.2 Å towards the defect's site, and two O have formed a bond of 1.50 Å. At a charge of 0 the defect has the localised hole. It is shared by two O, which close from 2.63 to 2.30 Å and hold 60% and 28% of its orbital.", "At a charge of 0 the defect can capture an electron from the conduction-band bottom, which frees 2.49 eV. The atoms then move, by 3.8 amu^½ Å in mass-weighted distance, and give 1.42 eV to phonons, so the emission peaks at 1.08 eV. Of that relaxation, 0.36 eV is the correction for the cell's size, mostly for the ions' polarisation beyond it. The motion and its forces are only those within the cell. By the forces that set off that motion, the phonons' mean energy is 53 meV, and so the Huang–Rhys factor is 27. That makes the band 0.65 eV wide at half its height in the cold, and 0.74 eV at 300 K. The two states' parabolas cross 0.20 eV up, which is the classical barrier to capture without light. Any error in HSE06's gap passes into these energies. Stiff modes rule the phonons' mean energy, so the Huang–Rhys factor is a lower bound. The electron is taken from its band's edge, though by this method it first traps itself in this crystal, by 0.35 eV, which would lower the zero-phonon line by as much. In our tests in GaN, this method's emission peaks were 0.15 to 0.9 eV too low.", "By this method a hole also traps itself in the perfect crystal, by 0.89 eV, so no more than the rest of its depth binds it to the defect.", "These numbers aren't settled, and are only for information. Counted from the valence-band top, the runs put the level (+1/0) at 0.84 eV.", "O₂ is taken as no richer than at 1000 K and 1 bar, and all else is at 0 K. With the Fermi level less than 0.40 eV below the conduction-band bottom its energy is below zero, so it would form until it had pushed the Fermi level back.", "The charge 0 is stable by only 0.22 eV, which is within this method's error, so it may not be stable at all. This Li has no valence electron left to give once the defect's charge is −1, so at +1 the further holes are on the host's atoms. Only the nearest neighbours are listed, so longer bonds may be left out. In such a compound of Mo, HSE06's gap may be too wide as well as too narrow, and the levels' depths err with it. The edges' error also passes into the formation energies of charged states, and of those with a shallow or localised carrier."]}, "run_times": {"this_property": ["Our DFT code, r²SCAN single point (20 atoms, 36 k-points): 19 s on 4 vCPUs (AMD EPYC).", "Our DFT code, HSE06 single point with band energies (20 atoms, 36 k-points, bands at 6 k-points): 3.0 min on 16 vCPUs (AMD EPYC).", "Our DFT code, r²SCAN single point with band energies (20 atoms, 64 k-points, bands at 4 k-points): 29 s on 4 vCPUs (AMD EPYC).", "Our DFT code, r²SCAN DFPT Γ-point phonons, permittivity and Born charges with their ground state (20 atoms, 60 k-points, further k-points of its own for the field's response): 63 s on 16 vCPUs (AMD EPYC).", "pydefect, finite-size charge corrections, 18 runs: 2 to 4 s each on 4 vCPUs, summing to 43 s.", "Its runs, timed or not, include those on the perfect crystal, and any on an element, but not those behind its hull of competing phases."]}}